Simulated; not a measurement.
{"formula": "C44H30N4", "space_group": "P-1", "property": "spin–orbit splittings at the band edges", "method": {"name": "r²SCAN with spin–orbit coupling", "program": "dft", "known_error": "In our tests on 11 semiconductors with no atom heavier than tellurium, r²SCAN's split-off energies were typically 5% under the measured ones (in Carrier and Wei, arXiv:cond-mat/0403409), while its gaps are usually too narrow, and its spin splittings have had only one test against measurement (Sakano et al., arXiv:1205.3005)."}, "notes": ["The bands, and so the gap, were made self-consistent with spin–orbit coupling, with no atom moved.", "The crystal has an inversion, which with time reversal keeps every level twofold, so no band's spins are split.", "Coordinates of k are in the reciprocal axes of the conventional cell."], "caution": "The crystal's structure or ground state is in some doubt; see the notes after the results.", "values": {"r²SCAN_gap_without_the_coupling_eV": 1.61, "r²SCAN_gap_with_the_coupling_eV": 1.61, "valence_top_at": "near k = (−0.46, 0.25, 0.58)", "conduction_bottom_at": "zone-boundary point k = (0.5, 0, 0)", "valence_spin_splitting_meV": 0, "valence_spin_splitting_coefficient_α_eV_Å": 0, "conduction_spin_splitting_meV": 0, "conduction_spin_splitting_coefficient_α_eV_Å": 0}, "structure": {"cell": {"a": 6.344, "b": 10.25, "c": 11.969, "alpha": 93.02, "beta": 100.18, "gamma": 101.14}, "sites": [["C", "2i", 0.0238, 0.3078, 0.0559], ["C", "2i", 0.0188, 0.2885, 0.7096], ["C", "2i", 0.0328, 0.8361, 0.5813], ["C", "2i", 0.0481, 0.7621, 0.0509], ["C", "2i", 0.0619, 0.8092, 0.4691], ["C", "2i", 0.1001, 0.2841, 0.6128], ["C", "2i", 0.1079, 0.6171, 0.8998], ["C", "2i", 0.1521, 0.2502, 0.3805], ["C", "2i", 0.1719, 0.3891, 0.3885], ["C", "2i", 0.1621, 0.951, 0.7803], ["C", "2i", 0.1721, 0.9324, 0.6625], ["C", "2i", 0.1909, 0.8043, 0.3132], ["C", "2i", 0.2507, 0.7553, 0.1169], ["C", "2i", 0.311, 0.6114, 0.9634], ["C", "2i", 0.3071, 0.1958, 0.3346], ["C", "2i", 0.3435, 0.4713, 0.3526], ["C", "2i", 0.3271, 0.8268, 0.2322], ["C", "2i", 0.3422, 0.0438, 0.8325], ["C", "2i", 0.381, 0.6789, 0.0714], ["C", "2i", 0.4774, 0.2779, 0.2975], ["C", "2i", 0.4963, 0.4156, 0.3067], ["C", "2i", 0.468, 0.0861, 0.7484], ["H", "2i", 0.0522, 0.1768, 0.9155], ["H", "2i", 0.0499, 0.4324, 0.4218], ["H", "2i", 0.0509, 0.564, 0.8158], ["H", "2i", 0.0377, 0.8959, 0.8201], ["H", "2i", 0.0916, 0.3482, 0.7888], ["H", "2i", 0.182, 0.3029, 0.1057], ["H", "2i", 0.2552, 0.3366, 0.5975], ["H", "2i", 0.2933, 0.0886, 0.3298], ["H", "2i", 0.3554, 0.5786, 0.3597], ["H", "2i", 0.4158, 0.5542, 0.9292], ["H", "2i", 0.389, 0.0775, 0.9219], ["H", "2i", 0.414, 0.0222, 0.5726], ["H", "2i", 0.3696, 0.5209, 0.7217], ["H", "2i", 0.4044, 0.7654, 0.739], ["H", "2i", 0.5381, 0.6727, 0.1219], ["N", "2i", 0.2363, 0.8629, 0.4223], ["N", "2i", 0.3577, 0.0176, 0.6468]], "relaxed_in": "r²SCAN+rVV10", "starting_structure": "a measured one from the Crystallography Open Database"}, "ground_state": {"method": "r²SCAN+rVV10", "program": "dft", "energy_above_hull_meV_per_atom": 196, "magnetic_order": "none"}, "notes_on_the_results": {"notes": ["Without the coupling, neither edge is a threefold level that lies clear of the other bands, so no split-off energy is given.", "The remaining notes are on the crystal's structure and ground state.", "Its volume ends 6% smaller than in the measured structure from which it began. The calculation leaves out thermal and zero-point expansion.", "In our tests on crystals of molecules, so narrow a gap in r²SCAN+rVV10 was typically 25 to 40% narrower than HSE06's, which may itself be too narrow."]}, "run_times": {"this_property": ["r²SCAN single point, 2 runs (78 atoms): 10 s (16 k-points) and 32 s (60 k-points) on 16 vCPUs (Intel Xeon).", "r²SCAN single point with band energies, 2 runs (78 atoms, 16 k-points): 18 s (bands at 68 k-points) and 25 s (bands at 90 k-points) on 16 vCPUs (AMD EPYC).", "r²SCAN+SOC single point with band energies (78 atoms, 16 k-points, with a search for the band edges over many further k-points): 56 s on 16 vCPUs (Intel Xeon).", "Together these used 38 vCPU-minutes."]}}